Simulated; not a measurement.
{"formula": "RbAcTiS4", "space_group": "P2_1/m", "property": "effective masses", "method": {"name": "r²SCAN+rVV10 without spin–orbit coupling or phonons, as the bare bands' conductivity masses, averaged over each edge's carriers at 300 K", "program": "The DFT code and BoltzTraP2 26.3.1", "known_error": "In our tests against HSE06 with spin–orbit coupling, r²SCAN's mean masses were 8% off for the electrons of 12 semiconductors and 13% off for the holes of nine, which were mostly too light."}, "notes": ["A carrier's mass is the harmonic mean over directions.", "The distance to the next band is the least at one k-point, among the states within 0.1 eV of the edge.", "Coordinates of k are in the reciprocal axes of the conventional cell.", "The remaining notes are on the crystal's structure and ground state.", "The gap in r²SCAN+rVV10 is typically 20 to 30% too narrow, by our tests."], "caution": "Some of these results are doubtful; see the notes after them.", "values": {"electron_mass_mₑ": 2.3, "electron_masses_by_direction_mₑ": {"along b": 1.1, "along c": 2.7, "normal to the bc plane": 13}, "electron_density_of_states_mass_mₑ": 3.9, "effective_density_of_conduction_states_at_300_K_per_cm3": 1.9e+20, "conduction_bottom_at": "near k = (0.2, 0, 0)", "distance_to_the_next_conduction_band_eV": 0.13, "hole_mass_mₑ": 1.4, "hole_masses_by_direction_mₑ": {"along b": 0.61, "at 14° from [10−1]": 2.4, "along [101]": 13}, "hole_density_of_states_mass_mₑ": 3.0, "effective_density_of_valence_states_at_300_K_per_cm3": 1.3e+20, "valence_top_at": "near k = (0.35, 0, 0.31)", "distance_to_the_next_valence_band_eV": 0.0}, "structure": {"cell": {"a": 6.985, "b": 6.736, "c": 9.031, "beta": 108.01}, "sites": [["Rb", "2e", 0.2166, 0.25, 0.4327], ["Ac", "2e", 0.2663, 0.25, 0.9467], ["Ti", "2e", 0.709, 0.25, 0.8096], ["S", "2e", 0.8977, 0.25, 0.062], ["S", "2e", 0.9101, 0.25, 0.6585], ["S", "4f", 0.5061, 0.0067, 0.2253]], "relaxed_in": "r²SCAN+rVV10", "starting_structure": "a calculated one from the Alexandria database"}, "ground_state": {"method": "r²SCAN+rVV10", "program": "dft", "energy_above_hull_meV_per_atom": 0, "magnetic_order": "none"}, "notes_on_the_results": {"notes": ["HSE06 puts the conduction bottom at zone-boundary point k = (0.5, 0, 0), so the electrons' masses may differ from these."]}, "run_times": {"this_property": ["r²SCAN+rVV10 single point with band energies, 5 runs (14 atoms, 24 k-points): from 20 s (bands at 42 k-points) to 54 s (bands at 265 k-points) on 16 vCPUs, summing to 3.0 min.", "r²SCAN+rVV10 single point with band energies, 2 runs (14 atoms, 24 k-points): 41 s (bands at 2 k-points) and 43 s (bands at 5 k-points) on 4 vCPUs (Intel Xeon).", "BoltzTraP2, band interpolation and Boltzmann transport (14 atoms, 8 bands, 534 irreducible k-points): 14 s on 4 vCPUs (Intel Xeon).", "Together these used 54 vCPU-minutes."]}}